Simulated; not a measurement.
{"formula": "Cm4Zr3TiO14", "space_group": "R-3m", "property": "band gap", "method": {"name": "HSE06, without phonons or spin–orbit coupling, but for the values that name the coupling", "program": "dft", "known_error": "We have no test on such magnets, and in our tests on four magnetic dioxides of actinides HSE06 missed the measured gap by 0.3 eV on average."}, "notes": ["The least direct gap is taken within one spin.", "That is with the moments along c, and is only an estimate, since a magnet's band edges may be other states in the two methods.", "Coordinates of k are in the reciprocal axes of the conventional cell.", "The remaining notes are on the crystal's structure and ground state.", "Nearly all the compounds of Cm from which the hull is built are copies of like elements' compounds, so a missing competing phase is likelier than usual.", "r²SCAN can choose the wrong magnetic order, or give one to a crystal that really has none."], "values": {"band_gap_eV": 4.08, "gap_type": "indirect", "valence_top_at": "zone-boundary point k = (0, 0.5, 1)", "conduction_bottom_at": "Γ", "least_direct_gap_eV": 4.25, "least_direct_gap_at": "Γ", "band_gap_with_spin_orbit_eV": 3.67}, "structure": {"cell": {"a": 7.48, "c": 18.34}, "sites": [["Cm", "3a", 0, 0, 0], ["Cm", "9d", 0.5, 0, 0.5], ["Zr", "9e", 0.5, 0, 0], ["Ti", "3b", 0, 0, 0.5], ["O", "6c", 0, 0, 0.1258], ["O", "18h", 0.1313, 0.8687, 0.4447], ["O", "18h", 0.1406, 0.8594, 0.698]], "relaxed_in": "r²SCAN", "starting_structure": "a guess, made by putting other elements into another crystal's structure, with its cell estimated from like compounds, by learned potentials and a fit to DFT's volumes"}, "ground_state": {"method": "r²SCAN", "program": "dft", "energy_above_hull_meV_per_atom": 11, "band_gap_eV": 2.67, "band_gap_with_spin_orbit_eV": 2.26, "magnetic_order": "ferrimagnetic"}, "notes_on_the_results": {"notes": ["Both edges belong to the spin of the negative moments.", "The gap with spin–orbit coupling is HSE06's, less the 0.41 eV that the coupling takes from the gap in r²SCAN on this structure.", "The remaining notes are on the crystal's structure and ground state.", "Its opposed Cm moments are equal, as in an antiferromagnet, and it counts as ferrimagnetic only because no symmetry relates their sites."]}, "run_times": {"this_property": ["HSE06 single point with band energies (22 atoms, 3×3×3 k-mesh, bands at 5 k-points, spin-polarised): 3.1 min on 16 vCPUs (AMD EPYC)."]}}